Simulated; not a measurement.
{"formula": "Na2Cu(CO3)2·3H2O", "space_group": "P2_1/c", "property": "magnetic ground state among collinear orders", "method": {"name": "r²SCAN+rVV10", "program": "dft", "known_error": "On insulators without a U in our tests, it told rightly whether a magnet has a net moment or is an antiferromagnet in 124 of 135, missed measured ordered moments by 0.4 μB on average, and gave an order to 9 of 22 that really have none. Its competing phases and elements may have used any of our builds. Put on one zero, their energies agreed within 0.13 meV per atom in nine of ten, but about one magnetic run in fifty ended in another state."}, "notes": ["The moments are spins alone, and a site's is that within a sphere whose radius is about 0.4 of its atom's shortest bond.", "A label such as O3 counts that element's sites, in the structure's order.", "Without a U, the gap in r²SCAN+rVV10 of a compound with moments on an open d shell can be several times too narrow."], "caution": "Some of these results are doubtful; see the notes after them.", "values": {"magnetic_order": "ferromagnetic", "kind_of_order_is_decided_in_this_method": false, "net_moment_μB_per_formula_unit": 1.0, "magnetisation_T": 0.06, "site_moments_μB": {"Cu": 0.67, "O3": 0.07, "O4": 0.07, "O7": 0.05, "O9": 0.05}, "list_of_orders": [{"order": "spins opposed in none of the Cu–Cu pairs at 4.41 Å, none at 5.45 Å and all at 7.92 Å", "energy_meV_per_magnetic_atom": 0.0}, {"order": "parallel spins", "energy_meV_per_magnetic_atom": 0}, {"order": "spins opposed in none of the Cu–Cu pairs at 4.41 Å, all at 5.45 Å and all at 7.92 Å", "energy_meV_per_magnetic_atom": 0.1}, {"order": "spins opposed in none of the Cu–Cu pairs at 4.41 Å, all at 5.45 Å and none at 7.92 Å", "energy_meV_per_magnetic_atom": 0.1}, {"order": "spins opposed in all of the Cu–Cu pairs at 4.41 Å, none at 5.45 Å and all at 7.92 Å", "energy_meV_per_magnetic_atom": 1.6}]}, "structure": {"cell": {"a": 9.615, "b": 6.049, "c": 16.148, "beta": 123.49}, "sites": [["Na", "4e", 0.0364, 0.2328, 0.2011], ["Na", "4e", 0.2951, 0.023, 0.9038], ["Cu", "4e", 0.3001, 0.5021, 0.178], ["H", "4e", 0.0222, 0.2405, 0.0141], ["H", "4e", 0.1463, 0.069, 0.0908], ["H", "4e", 0.276, 0.5505, 0.8906], ["H", "4e", 0.2919, 0.6097, 0.9888], ["H", "4e", 0.435, 0.0191, 0.1217], ["H", "4e", 0.4502, 0.2474, 0.5902], ["C", "4e", 0.0915, 0.7376, 0.1687], ["C", "4e", 0.442, 0.1498, 0.3255], ["O", "4e", 0.0173, 0.1418, 0.8353], ["O", "4e", 0.1149, 0.2244, 0.0839], ["O", "4e", 0.1438, 0.7431, 0.6093], ["O", "4e", 0.1656, 0.5789, 0.2333], ["O", "4e", 0.2359, 0.6555, 0.9197], ["O", "4e", 0.316, 0.1495, 0.3308], ["O", "4e", 0.4312, 0.5193, 0.1187], ["O", "4e", 0.4463, 0.0955, 0.0731], ["O", "4e", 0.4572, 0.2207, 0.7672]], "relaxed_in": "r²SCAN+rVV10", "starting_structure": "a measured one from the Crystallography Open Database"}, "ground_state": {"method": "r²SCAN+rVV10", "program": "dft", "energy_above_hull_meV_per_atom": 13}, "notes_on_the_results": {"notes": ["By their coarse meshes of k-points, the list's energies can be several meV off.", "The magnetic order is undecided, since the lowest states are too close to rank with confidence. One of them has opposed spins and no net moment, and the values are for another.", "This is the lowest state found from 14 collinear starts. The list's distances and energies, per Cu, are from rougher runs with fewer k-points, on the structure relaxed from parallel spins. In the rougher runs, an opposed order at +1.6 meV per Cu has a gap in r²SCAN+rVV10 that is 0.07 eV wider than parallel spins'. The list leaves out further states, from +0.9 up."]}}